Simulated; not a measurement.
{"formula": "K2Pd(SO4)2", "space_group": "P-1", "property": "electric field gradients and quadrupole couplings", "method": {"name": "r²SCAN", "program": "dft", "known_error": "In our tests on 74 crystals, 83 quadrupole couplings of various elements lay typically 10% from the measured ones, and within 25% four times in five, though small ones can be far off."}, "notes": ["The gradients are for atoms at rest. Vzz is the tensor's principal value of largest size. A coupling is the size of eQVzz/h, for the isotope's tabulated quadrupole moment Q (Stone, IAEA, INDC(NDS)-0833, 2021). A site's number counts its element's sites in the structure's order.", "The remaining notes are on the crystal's structure and ground state.", "In our tests on compounds of Rh, Ir, Pd, Pt or Au with oxygen or a halogen, the gap in r²SCAN was typically 30 to 50% narrower than HSE06's, which may itself be too wide."], "values": {"sites": {"K": {"Vzz_1e21_V_per_m2": 1.43, "asymmetry": 0.71, "Vzz_axis": "at 83° to its shortest bond (to O)", "isotope": "39K", "quadrupole_coupling_size_MHz": 2.08, "highest_NQR_line_MHz": 1.12}, "Pd": {"Vzz_1e21_V_per_m2": null}, "S": {"Vzz_1e21_V_per_m2": -3.06, "asymmetry": 0.71, "isotope": "33S", "quadrupole_coupling_size_MHz": 5.13, "highest_NQR_line_MHz": 2.77}, "O1": {"Vzz_1e21_V_per_m2": 14.5, "asymmetry": 0.62, "isotope": "17O", "quadrupole_coupling_size_MHz": 8.96, "highest_NQR_line_MHz": 2.52}, "O2": {"Vzz_1e21_V_per_m2": 12.8, "asymmetry": 0.1, "isotope": "17O", "quadrupole_coupling_size_MHz": 7.95, "highest_NQR_line_MHz": 2.38}, "O3": {"Vzz_1e21_V_per_m2": 14.0, "asymmetry": 0.52, "isotope": "17O", "quadrupole_coupling_size_MHz": 8.69, "highest_NQR_line_MHz": 2.49}, "O4": {"Vzz_1e21_V_per_m2": 12.7, "asymmetry": 0.1, "isotope": "17O", "quadrupole_coupling_size_MHz": 7.85, "highest_NQR_line_MHz": 2.35}}}, "structure": {"cell": {"a": 4.935, "b": 6.888, "c": 7.079, "alpha": 75.77, "beta": 83.42, "gamma": 68.19}, "sites": [["K", "2i", 0.3459, 0.3226, 0.2968], ["Pd", "1a", 0, 0, 0], ["S", "2i", 0.3942, 0.2599, 0.7961], ["O", "2i", 0.2124, 0.2058, 0.9745], ["O", "2i", 0.2461, 0.4787, 0.6887], ["O", "2i", 0.336, 0.7371, 0.122], ["O", "2i", 0.4669, 0.1025, 0.677]], "relaxed_in": "r²SCAN", "starting_structure": "a guess, made by putting other elements into another crystal's structure, and relaxing or resizing it with learned potentials"}, "ground_state": {"method": "r²SCAN", "program": "dft", "energy_above_hull_meV_per_atom": 0, "magnetic_order": "none"}, "notes_on_the_results": {"notes": ["In 10²¹ V/m², Vzz comes out as −22.1 (asymmetry 0.12) at Pd. That isn't given as a value, since it's what is left of large parts that cancel, on which our codes have disagreed."]}, "run_times": {"this_property": ["r²SCAN single point with electric field gradients (13 atoms, 210 k-points): 10 s on 16 vCPUs (Intel Xeon)."]}}